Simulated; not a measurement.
{"formula": "CaGa2Sb2O7", "space_group": "R32", "property": "phonon spectrum", "method": {"name": "harmonic phonons by finite displacements in r²SCAN", "program": "The DFT code for the forces and phonopy 4.13 for the dynamical matrices, with our own scripts for the force constants, their interpolation and the sums", "known_error": "In our tests of r²SCAN on insulators without moments, the highest optical frequency at Γ, without any longitudinal shift, was typically 1.3% from the measured one (91 crystals) and the entropy at 298 K 1.2% (62), with nine in ten within about 6 and 4%, but one soft polar mode was 30% too low. Those tests had phonopy's usual interpolation, and not this one, which hasn't been tested against measurement. It's least sure for the softest sound waves, which it can make too stiff or too soft, and so for the displacements, above all in layers, chains or molecules."}, "notes": ["The force constants are from frozen waves at 4 distinct wavevectors, on a superlattice that is at least 10 Å across.", "The LO–TO splitting is from Born charges and ε∞ found by perturbation theory with r²SCAN.", "The optical frequencies at Γ are without the shift of the longitudinal modes.", "The sums over the modes are given whether or not the crystal survives to each temperature, and leave out anharmonicity and thermal expansion.", "An instability between the calculated wavevectors could be missed, as could a weak one to a uniform strain.", "The Debye temperature is that of a Debye spectrum with the same mean frequency, and can lie far from the usual one, which rests on the sound waves.", "Wavevectors q are in the reciprocal axes of the conventional cell.", "The values leave out spin–orbit coupling.", "The remaining notes are on the crystal's structure and ground state.", "The gap in r²SCAN is typically 20 to 30% too narrow, by our tests."], "values": {"has_imaginary_modes": false, "highest_frequency_cm-1": 895, "optical_frequencies_at_gamma_cm-1": [40, 40, 68, 68, 125, 140, 176, 176, 191, 191, 212, 212, 219, 254, 259, 259, 265, 272, 272, 295, 521, 522, 522, 546, 546, 603, 607, 607, 612, 612, 689, 701, 874], "highest_longitudinal_frequency_at_gamma_cm-1": 895, "frequencies_at_zone_boundary_cm-1": {"q = (0, 0, 3/2)": [27, 27, 39, 39, 70, 70, 88, 93, 131, 165, 165, 196, 196, 214, 214, 244, 261, 261, 263, 271, 271, 285, 287, 522, 522, 546, 546, 598, 603, 608, 608, 612, 612, 691, 705, 895], "q = (0, 1/2, 1)": [47, 62, 68, 70, 90, 104, 109, 130, 136, 153, 157, 176, 201, 203, 209, 221, 235, 236, 258, 280, 281, 285, 300, 523, 526, 543, 555, 561, 597, 601, 607, 659, 675, 694, 697, 870], "q = (1/2, 0, 1/2)": [56, 58, 70, 74, 95, 104, 104, 117, 142, 153, 156, 178, 201, 206, 216, 223, 230, 241, 255, 256, 272, 302, 302, 518, 530, 543, 560, 561, 596, 602, 605, 651, 683, 693, 700, 868]}, "dispersion_cm-1": {"(ζ, 0, 0)": {"ζ = 0": [0, 0, 0, 40, 47, 68, 85, 125, 140, 176, 191, 191, 195, 212, 213, 219, 254, 259, 259, 265, 272, 295, 306, 521, 522, 525, 546, 571, 603, 607, 607, 612, 689, 701, 707, 874], "ζ = 3/4*": [38, 48, 61, 68, 82, 91, 97, 113, 130, 161, 166, 180, 203, 212, 214, 225, 230, 251, 263, 270, 280, 292, 301, 525, 533, 535, 552, 565, 597, 603, 606, 638, 669, 690, 702, 879], "ζ = 3/2": [47, 62, 68, 70, 90, 104, 109, 130, 136, 153, 157, 176, 201, 203, 209, 221, 235, 236, 258, 280, 281, 285, 300, 523, 526, 543, 555, 561, 597, 601, 607, 659, 675, 694, 697, 870]}, "(ζ, ζ, 0)": {"ζ = 0": [0, 0, 0, 40, 47, 68, 85, 125, 140, 176, 191, 191, 195, 212, 213, 219, 254, 259, 259, 265, 272, 295, 306, 521, 522, 525, 546, 571, 603, 607, 607, 612, 689, 701, 707, 874], "ζ = 1/3*": [51, 75, 79, 84, 88, 101, 110, 114, 126, 150, 154, 167, 199, 205, 221, 225, 235, 238, 264, 270, 279, 283, 302, 516, 523, 548, 559, 560, 596, 603, 613, 659, 682, 688, 694, 868], "ζ = 1/2": [47, 62, 68, 70, 90, 104, 109, 130, 136, 153, 157, 176, 201, 203, 209, 221, 235, 236, 258, 280, 281, 285, 300, 523, 526, 543, 555, 561, 597, 601, 607, 659, 675, 694, 697, 870]}, "(0, 0, ζ)": {"ζ = 0": [0, 0, 0, 40, 40, 68, 68, 125, 140, 176, 176, 191, 191, 212, 212, 253, 259, 259, 265, 265, 272, 272, 295, 522, 522, 546, 546, 598, 603, 607, 607, 612, 612, 694, 701, 895], "ζ = 3/4*": [14, 19, 40, 42, 49, 52, 84, 118, 135, 167, 172, 188, 204, 207, 216, 247, 259, 261, 264, 271, 273, 275, 293, 521, 523, 545, 547, 598, 603, 607, 608, 612, 612, 692, 703, 895], "ζ = 3/2": [27, 27, 39, 39, 70, 70, 88, 93, 131, 165, 165, 196, 196, 214, 214, 244, 261, 261, 263, 271, 271, 285, 287, 522, 522, 546, 546, 598, 603, 608, 608, 612, 612, 691, 705, 895]}}, "density_of_states": {"bin_width_cm-1": 50, "percent_of_modes": [3, 14, 9, 8, 15, 13, 2, 0, 0, 0, 9, 8, 7, 8, 1, 0, 0, 3]}, "mean_frequency_cm-1": 336, "mean_frequency_by_element_cm-1": {"Ca": 190, "Ga": 252, "Sb": 165, "O": 429}, "debye_temperature_of_the_mean_frequency_K": 644, "widest_gap_cm-1": 205, "branch_groups": [{"branches": 23, "range_cm-1": [0, 310], "kinetic_energy_percent": {"O": 41, "Sb": 24, "Ga": 22, "Ca": 13}}, {"branches": 12, "range_cm-1": [515, 707], "kinetic_energy_percent": {"O": 88}}, {"branches": 1, "range_cm-1": [867, 895], "kinetic_energy_percent": {"O": 94}}], "zero_point_energy_meV_per_atom": 62.5, "vibrational_free_energy_meV_per_atom": {"50 K": 62, "100 K": 59, "200 K": 47, "298 K": 26, "600 K": -73, "1000 K": -261}, "vibrational_entropy_J_per_K_mol_atoms": {"50 K": 2.7, "100 K": 7.6, "200 K": 16.5, "298 K": 23.6, "600 K": 38.6, "1000 K": 50.8}, "isochoric_heat_capacity_J_per_K_mol_atoms": {"50 K": 4.7, "100 K": 9.9, "200 K": 16.0, "298 K": 19.4, "600 K": 23.1, "1000 K": 24.3}, "isochoric_specific_heat_at_298_K_J_per_g_K": 0.434, "mean_on_site_force_constant_N_per_m": {"Ca": 95, "Ga": 381, "Sb": 362, "O": 226}, "rms_displacement_along_one_axis_at_298_K_Å": {"Ca": 0.097, "Ga": 0.095, "Sb": 0.096, "O": 0.134}, "rms_displacement_along_one_axis_at_0_K_Å": {"Ca": 0.05, "Ga": 0.04, "Sb": 0.038, "O": 0.066}, "rms_displacement_by_axis_at_298_K_Å": {"Ca": {"c": 0.098, "perpendicular to c": 0.097}, "Ga": {"c": 0.106, "perpendicular to c": 0.089}, "Sb": {"c": 0.095, "perpendicular to c": 0.096}, "O": {"c": 0.132, "perpendicular to c": 0.135}}}, "structure": {"cell": {"a": 5.334, "c": 23.166}, "sites": [["Ca", "3a", 0, 0, 0], ["Ga", "6c", 0, 0, 0.4221], ["Sb", "6c", 0, 0, 0.2237], ["O", "3b", 0, 0, 0.5], ["O", "18f", 0.0115, 0.6446, 0.9361]], "relaxed_in": "r²SCAN", "starting_structure": "a calculated one, made by putting other elements into a structure from the Materials Project or the Crystallography Open Database and relaxing it with the learned potential PET-OMat"}, "ground_state": {"method": "r²SCAN", "program": "dft", "energy_above_hull_meV_per_atom": 56, "magnetic_order": "none"}, "notes_on_the_results": {"notes": ["For the interpolation, each force constant, apart from the dipoles' part, which is summed by Ewald's method, is shared among its pair's periodic images, with weights that fall as the seventh power of their distance, and the shares are then adjusted to meet Born and Huang's conditions of rotational invariance and zero stress. That leaves the modes at the superlattice's own wavevectors as they were calculated.", "The zone's boundary is listed only where a wave doubles the cell. The softest mode there has 55% of its kinetic energy on Sb, 21% on O and 18% on Ga, and moves the atoms mostly perpendicular to c.", "The dispersion's lines are in the reciprocal axes of the conventional cell, and run from Γ up to the wave that doubles the primitive cell. A point with * is interpolated, which is least sure for the lowest branches, and can make a real mode imaginary, or an imaginary one real. At ζ = 0 the longitudinal modes have their shift for that direction."]}, "run_times": {"this_property": ["r²SCAN single point, 15 runs (12 atoms, 128 k-points): 34 to 59 s each on 4 vCPUs (Intel Xeon), summing to 12 min.", "r²SCAN single point, 44 runs (24 atoms, 64 k-points): 10 to 37 s each on 16 vCPUs, summing to 11 min.", "r²SCAN DFPT permittivity and Born charges with their ground state (12 atoms, 49 k-points, further k-points of its own for the field's response): 11 s on 16 vCPUs (AMD EPYC).", "phonopy, phonon spectrum and thermal properties from given force constants (12 atoms): 7 s on 4 vCPUs (Intel Xeon).", "phonopy, phonon spectrum and thermal properties from given force constants (12 atoms): 23 s on 1 vCPU (Intel Xeon).", "phonopy, phonon density of states from given force constants (12 atoms): 8 s on 1 vCPU (Intel Xeon).", "phonopy, phonon dispersion from given force constants (12 atoms): 1 s on 1 vCPU (Intel Xeon).", "Together these used 3.8 vCPU-hours."]}}